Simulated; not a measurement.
{"formula": "HfTi2PtN", "space_group": "P4/mmm", "property": "orbital make-up of the electronic states", "method": {"name": "r²SCAN, with Löwdin's projections of the states", "program": "our DFT code", "known_error": "In our tests on 61 crystals, our DFT code and VASP agreed within 0.05 eV on a centre and 1 point on a share nine times in ten, but another choice of orbitals often changes a share by 10 to 60% of itself, and typically moves a centre by 0.1 eV, or by 0.3 for an early metal's d and 0.7 for a metal's p."}, "notes": ["Our DFT code projects the states on free atoms' orbitals, made orthogonal by Löwdin's method, and our own script averages over energy, so counts and shares are approximate.", "A shell's centre is the mean energy of the middle 80% of its filled states, over all its element's atoms, and its marks are the means around their 10% and 90% points. Its count includes its share of the bonds, so a formally empty shell has one too.", "What a shell has below the lowest energy that is counted, as in the 2s bands of N, O and F, is left out, so its count can be short.", "Energies are from the Fermi level, and states are counted down to −12 eV. A shell may have gaps between its marks, so its centre is a mean and needn't be a level. Weight in a distant band can pull a mark far out, and the centre too.", "Densities of states are of both spins, and are converged to about 5%, except beside narrow peaks and in dips. Those at the Fermi level are averaged over about 0.1 eV, so beside a steep edge they take in its tail.", "The rest of the states lies in shells that aren't named, such as most elements' outer s, or in no orbital, as between the atoms. Most metals' empty p shells aren't projected on, so their neighbours' counts and shares take in part of that weight.", "These states are calculated without spin–orbit coupling, which would split Hf 5d and Pt 5d."], "values": {"filled_shells": {"Hf 5d": {"electrons_per_atom": 2.9, "centre_eV": -3.0, "lower_mark_eV": -6.1, "upper_mark_eV": -0.6}, "Ti 3d": {"electrons_per_atom": 2.7, "centre_eV": -2.23, "lower_mark_eV": -5.8, "upper_mark_eV": -0.4}, "Pt 5d": {"electrons_per_atom": 8.9, "centre_eV": -3.72, "lower_mark_eV": -4.6, "upper_mark_eV": -2.4}, "N 2p": {"electrons_per_atom": 4.1, "centre_eV": -5.6, "lower_mark_eV": -7.0, "upper_mark_eV": -3.8}}, "states_at_the_fermi_level_per_eV_per_atom": 0.49, "mean_states_per_eV_per_atom_in_ranges_from_the_fermi_level": {"−1.5 to 0 eV": 0.7, "−0.3 to 0 eV": 0.42, "0 to 0.3 eV": 0.66, "0 to 1.5 eV": 0.88}, "shares_at_the_fermi_level_percent": {"Ti 3d": 72, "Hf 5d": 14, "Pt 5d": 9, "N 2p": 1, "the rest": 4}, "states_at_the_fermi_level_per_eV_per_atom_of_its_element": {"Hf 5d": 0.34, "Ti 3d": 0.89, "Pt 5d": 0.21, "N 2p": 0.033}}, "structure": {"cell": {"a": 4.094, "c": 4.354}, "sites": [["Hf", "1a", 0, 0, 0], ["Ti", "2e", 0, 0.5, 0.5], ["Pt", "1c", 0.5, 0.5, 0], ["N", "1b", 0, 0, 0.5]], "relaxed_in": "r²SCAN", "starting_structure": "a calculated one from the Alexandria database"}, "ground_state": {"method": "r²SCAN", "program": "our DFT code", "energy_above_hull_meV_per_atom": 55, "magnetic_order": "none"}, "notes_on_the_results": {"notes": ["Within 1.5 eV of the Fermi level the density of states, per eV and atom and averaged over about 0.1 eV, is highest (1.18) at +1.00 eV. Within 1.5 eV of the Fermi level it is lowest (0.42) at −0.20 eV."]}, "run_times": {"this_property": ["Our DFT code, r²SCAN single point with density of states (5 atoms, 648 k-points, 3,840-point k-mesh for the density of states): 25 s on 4 vCPUs (Intel Xeon)."]}}